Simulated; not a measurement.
{"step": "CH3CH(CH3)NC(CH3)NC(CH2)CH2* → CH3C(CH3)NC(CH3)NC(CH2)CH2* + H*", "face": "Cu(111)", "about": "Part of a network of reactions for the thermal atomic layer deposition of Cu on itself. The slab was cut from the crystal at rev-vdW-DF2's lattice (a = 3.608 Å), and is 6.2 Å thick, with its lowest 50% of atoms held. In rev-vdW-DF2's tests of this slab with Cl, CO and an adatom, a finer k-mesh than the energies' moved an energy of adsorption by up to 0.02 eV (1.4%), a wider cell (where the site was the same) by 0.03 eV (2.2%), and more held layers by 0.04 eV (3.0%), where the percentages are of those energies' mean size.", "method": "Plane-wave PAW DFT in our DFT code. rev-vdW-DF2 made the structures and vibrations, from starts that learned potentials proposed, and r²SCAN+rVV10, optB88-vdW and RPBE are single points on those structures. optB88-vdW is close kin to rev-vdW-DF2, so their agreement shows little, and RPBE has no dispersion, so it binds large fragments too weakly. A star marks what is adsorbed. Each fragment is alone in its cell on a clean face, where a film that grows is crowded and rough. Energies are electronic, with no zero-point energy unless they say so. The slab is Cu100, with its lowest 50 atoms held, in a cell of 1.41 nm² by 25 Å, with a dipole correction. Its k-mesh is 2×2 shifted for structures and 3×3 shifted for energies, which are extrapolated from a Gaussian smearing of 0.2 eV. Each energy had a search for lower electronic states. rev-vdW-DF2's also tested for a magnet, and the other methods have spin only where it found one. Wavenumbers are with the slab held still, so by the reduced mass the stretch of a bond to one of its atoms is too low, by up to about half where that atom is much the lighter. Reactants and products are each at their lowest found, and apart, from runs that aren't among those timed here. Atoms count as bonded within 1.22 times the sum of their covalent radii plus 0.1 Å, and hollows of different stacking aren't told apart.", "search": "The learned potential PET-MAD began 18 scans and 40 guesses with the bonds half made, and refined the lowest, which it also tried at 24 other places. Another learned potential climbed from 32 copies of the lowest tops. DFT tried 3 of the lowest paths, and a lower one may exist. Moves between sites and conformers are taken to be faster than the step. One calculator jumped between all these structures, which is the likely cause of any warning on its trajectory's energy.", "known_errors": ["Against 15 barriers of small molecules on Ru, Rh, Ir and NiAl, derived from measurements (three are those of functionals that match molecular beams, one of them RPBE), the mean absolute error was 0.41 eV (46% of the mean size) in rev-vdW-DF2, 0.50 (55%) in r²SCAN+rVV10, 0.35 (39%) in optB88-vdW and 0.16 (18%) in RPBE. On average rev-vdW-DF2 put the 7 from the gas 0.56 eV (77%) too low, the 5 splittings on the surface 0.29 eV (31%) too low and the 3 recombinations 0.28 eV (22%) too high. In rev-vdW-DF2, 29 differences between them of over 0.2 eV (0.87 on average) were 58% off, and 86% had the right sign. So rev-vdW-DF2 missed our pass mark (0.2 eV and 25%, with differences under 50% off and 85% right in sign). RPBE met it. Trends between faces are barely tested. No measured case had a halogen, a precursor or a large ligand, or was on Mo or a silicide.", "A random 162 steps were searched again on PET-MAD alone, about three times as hard and from another seed. In rev-vdW-DF2 its top was over 0.1 eV lower (about 14% of a typical barrier) in 24, and that much higher in 11. Only 10 of the lower ones were converged saddles that lead to the products, and those were at most 0.5 eV lower.", "As a test of the program alone, VASP made r²SCAN+rVV10 single points on the same structures for 1099 steps of smaller fragments without spin. Its barriers differed from our DFT code's by a mean 0.004 eV (0.6% of their mean size), and by at most 0.03."], "outcome": "The top is a saddle that was converged on DFT's forces, with a negative curvature along its mode. DFT relaxations from its two sides gave the structures before and after it. Those could stop at 0.05 eV/Å, so either may be a shelf and no true minimum.", "top_above_the_reactants_eV": {"rev-vdW-DF2": 1.25, "r²SCAN+rVV10": 1.32, "optB88-vdW": 1.27, "RPBE": 1.29, "range": "0.07 eV, 5% of their mean size (0.07 eV without RPBE)"}, "reaction_energy_eV": {"rev-vdW-DF2": 0.71, "r²SCAN+rVV10": 0.79, "optB88-vdW": 0.7, "RPBE": 0.4, "range": "0.39 eV, 60% of their mean size (0.09 eV without RPBE)", "signs": "agree"}, "rates": {"about": "By transition-state theory, at kT/h over the highest in free energy of the top and the two sides, with no tunnelling, diffusion or count of equivalent paths. Where two fragments meet, a constant is per site, and is to be multiplied by both coverages. The adsorbate's atoms vibrate harmonically on a rigid slab, with imaginary modes and those under 50 cm⁻¹ raised to that, which understates the entropy of what is loosely bound.", "°C": [200, 300, 400], "forward": {"rev-vdW-DF2_zero_point_change_to_the_top_eV": -0.2, "rev-vdW-DF2_prefactor_over_the_top_at_300_°C_per_s": "8.1e+12", "log10_rate_constant_per_s": {"rev-vdW-DF2": [1.7, 3.7, 5.1], "r²SCAN+rVV10": [0.9, 3.1, 4.6], "optB88-vdW": [1.4, 3.5, 4.9], "RPBE": [1.2, 3.3, 4.8], "range": [0.8, 0.6, 0.5], "range_without_RPBE": [0.8, 0.6, 0.5]}}, "backward": {"rev-vdW-DF2_zero_point_change_to_the_top_eV": -0.04, "rev-vdW-DF2_prefactor_over_the_top_at_300_°C_per_s": "4.0e+11", "log10_rate_constant_per_s": {"rev-vdW-DF2": [6.3, 7.2, 7.9], "r²SCAN+rVV10": [6.4, 7.3, 7.9], "optB88-vdW": [5.9, 6.9, 7.6], "RPBE": [2.5, 4.1, 5.2], "range": [3.9, 3.2, 2.7], "range_without_RPBE": [0.5, 0.4, 0.3]}}}, "in_rev-vdW-DF2": {"apart": {"CH3CH(CH3)NC(CH3)NC(CH2)CH2*": "C to 1 Cu (×3); N to 2 Cu; N to 1 Cu", "CH3C(CH3)NC(CH3)NC(CH2)CH2*": "C to 1 Cu (×2); N to 1 Cu", "H*": "H to 3 Cu"}, "along_the_path": {"before": {"eV_against_the_top_on_the_structures_mesh": -1.18, "parting_C15–H16_Å": 1.11, "bonded": "C to 1 Cu (×2); N to 1 Cu (×2)"}, "top": {"eV_against_the_top_on_the_structures_mesh": 0.0, "parting_C15–H16_Å": 1.84, "bonded": "C to 1 Cu (×2); N to 1 Cu (×2); H to 2 Cu"}, "after": {"eV_against_the_top_on_the_structures_mesh": -0.54, "parting_C15–H16_Å": 4.33, "bonded": "C to 1 Cu (×2); N to 1 Cu; H to 3 Cu"}}, "at_the_top": {"bonds_to_the_slab_Å": {"C1–Cu(s)": [2.16], "C5–Cu(s)": [2.07], "N8–Cu(s)": [1.97], "N14–Cu(s)": [2.13], "H16–Cu(s)": [1.74, 1.74]}, "own_bonds_Å": {"C1–C4": 1.41, "C4–C5": 1.44, "C4–N8": 1.41, "N8–C9": 1.33, "C9–C10": 1.51, "C9–N14": 1.35, "N14–C15": 1.36, "C15–C17": 1.5, "C15–C21": 1.5}, "bader_charge_e": -0.69, "bader_charges_e": {"C1": -0.15, "C4": 0.31, "C5": -0.16, "N8": -1.16, "C9": 1.03, "C10": 0.03, "N14": -1.18, "C15": 0.47, "C17": 0.02, "C21": 0.02}, "work_function_eV": {"clean": 5.04, "with_it": 3.84}, "d_band_centre_of_the_bonded_atoms_when_clean_eV": -2.45, "largest_move_of_a_slab_atom_Å": 0.18, "wavenumbers_cm-1": "603i 51 62 82 92 130 152 163 171 207 221 233 250 270 287 293 324 391 423 458 485 519 554 576 642 676 725 743 772 821 846 868 886 918 942 963 968 987 1008 1026 1066 1082 1215 1252 1282 1307 1339 1348 1354 1396 1401 1405 1417 1421 1426 1435 1439 1447 1474 2876 2907 2960 2961 2981 3000 3015 3020 3024 3033 3043 3080 3121", "structure_Å": "C1 0.00 0.00 2.26; H2 -0.09 -1.07 2.47; H3 -0.82 0.63 2.60; C4 1.29 0.56 2.16; C5 1.55 1.98 2.14; H6 0.75 2.61 2.55; H7 2.55 2.26 2.48; N8 2.38 -0.28 1.88; C9 2.79 -1.26 2.68; C10 2.28 -1.33 4.10; H11 3.09 -1.64 4.77; H12 1.92 -0.34 4.42; H13 1.45 -2.04 4.21; N14 3.77 -2.07 2.24; C15 4.09 -3.29 2.76; H16 4.13 -4.26 1.19; C17 3.08 -4.18 3.43; H18 3.37 -5.23 3.30; H19 3.04 -3.98 4.52; H20 2.07 -4.05 3.01; C21 5.53 -3.52 3.11; H22 5.80 -4.59 3.07; H23 5.68 -3.17 4.15; H24 6.20 -2.95 2.46; Cu(s) 0.18 0.07 0.11; Cu(s) 1.59 2.36 0.10; Cu(s) 2.94 0.07 0.02; Cu(s) 4.19 -2.09 0.16; Cu(s) 2.86 -4.36 0.01; Cu(s) 5.40 -4.36 0.00"}}, "notes": ["Whatever has over nine atoms other than H is in a wider cell than the rest. Each energy is taken against its own cell's clean slab."], "run_times": ["a search for a fragment's poses with the learned potential PET-MAD (124 atoms): 1,663 s on 16 vCPUs (AMD EPYC).", "a search for a step's saddles with the learned potential PET-MAD (124 atoms): 1,698 s on 16 vCPUs (Intel Xeon).", "rev-vdW-DF2 search for a saddle and its ends in our DFT code, with the learned potential PET-MAD choosing the steps, 2 runs (124 atoms): 1,543 to 4,469 s each on 16 vCPUs (AMD EPYC, Intel Xeon).", "rev-vdW-DF2 relaxation of a slab in our DFT code (100 atoms): 52 s on 16 vCPUs (AMD EPYC).", "rev-vdW-DF2 single point on a slab in our DFT code, with a search for lower electronic states, 3 runs (100 to 124 atoms): 39 to 812 s each on 16 vCPUs (AMD EPYC, Intel Xeon).", "r²SCAN+rVV10 single point on a slab in our DFT code, with a search for lower electronic states, 2 runs (100 to 124 atoms): 264 to 284 s each on 16 vCPUs (AMD EPYC).", "optB88-vdW single point on a slab in our DFT code, with a search for lower electronic states, 2 runs (100 to 124 atoms): 85 to 194 s each on 16 vCPUs (AMD EPYC, Intel Xeon).", "RPBE single point on a slab in our DFT code, with a search for lower electronic states, 2 runs (100 to 124 atoms): 118 to 207 s each on 16 vCPUs (Intel Xeon).", "searches for saddles and their ends with a learned potential, and not DFT (124 atoms): 25 s on one shared H100.", "rev-vdW-DF2 force constants of an adsorbate by finite differences in our DFT code, 4 runs (124 atoms): 1,262 to 2,756 s each on 16 vCPUs (AMD EPYC, Intel Xeon)."]}